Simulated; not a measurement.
{"formula": "EuMgCdAs2", "space_group": "P3m1", "property": "relaxed structure and formation energy", "method": {"name": "r²SCAN", "program": "dft", "known_error": "On compounds other than oxides and halides in our tests, it missed measured formation enthalpies by 0.06 eV per atom and volumes by 1.6% on average. Its competing phases and elements may have used any of our builds. Put on one zero, their energies agreed within 0.13 meV per atom in nine of ten, but about one magnetic run in fifty ended in another state."}, "notes": ["A learned potential took the relaxation's first steps, and DFT finished it. No distortion of lower symmetry was looked for, except any that an order of spins or orbitals brings, so the crystal may be unstable against one.", "The hull is built from a list of measured and predicted phases of these elements, in the same method. Most of those were relaxed by a learned potential and then loosely by DFT, which in a few left the potential's cell as it was.", "A label such as As1 counts that element's sites, in the structure's order.", "Our list of phases has no other structure of this formula, so none was compared.", "r²SCAN can make the volume of a compound of divalent Eu 5% too small.", "r²SCAN can choose the wrong magnetic order in a metal."], "caution": "Some of these results are doubtful; see the notes after them.", "structure": {"cell": {"a": 4.423, "c": 7.267}, "sites": [["Eu", "1a", 0, 0, 0], ["Mg", "1b", "1/3", "2/3", 0.372], ["Cd", "1c", "2/3", "1/3", 0.6345], ["As", "1b", "1/3", "2/3", 0.7532], ["As", "1c", "2/3", "1/3", 0.2537]], "relaxed_in": "r²SCAN", "before_relaxation": {"source": "a calculated one from the Open Quantum Materials Database", "space_group": "P3m1", "cell": {"a": 4.435, "c": 7.25}, "sites": [["Eu", "1a", 0, 0, 0], ["Mg", "1b", "1/3", "2/3", 0.3717], ["Cd", "1c", "2/3", "1/3", 0.6365], ["As", "1b", "1/3", "2/3", 0.7588], ["As", "1c", "2/3", "1/3", 0.2514]]}}, "values": {"formation_energy_eV_per_atom": -0.973, "energy_above_hull_meV_per_atom": 0, "cohesive_energy_eV_per_atom": 3.11, "band_gap_eV": 0.0, "states_at_fermi_level_per_eV_per_atom": 0.02, "unenhanced_sommerfeld_coefficient_mJ_per_K2_per_mol_of_atoms": 0.05, "density_g_per_cm3": 5.91, "volume_Å3_per_atom": 24.62, "magnetic_order": "ferromagnetic", "kind_of_order_is_decided_in_this_method": false, "net_moment_μB_per_formula_unit": 7.0, "dimensions_of_bonding": 3, "is_polar": true, "nearest_neighbours_Å": {"Mg–As": 2.69, "Cd–As": 2.7, "Eu–As": 3.12}, "neighbours": {"Eu": "6 As (3 at 3.12 and 3 at 3.15 Å) and 3 Cd at 3.68 Å [EuAs₆ octahedron]", "Mg": "4 As (3 at 2.69 and 1 at 2.77 Å) and 3 Cd at 3.19 Å [MgAs₄ tetrahedron]", "Cd": "4 As (3 at 2.70 and 1 at 2.77 Å), 3 Mg at 3.19 Å and 3 Eu at 3.68 Å [CdAs₄ tetrahedron]", "As1": "3 Cd at 2.70 Å, 1 Mg at 2.77 Å and 3 Eu at 3.12 Å", "As2": "3 Mg at 2.69 Å, 1 Cd at 2.77 Å and 3 Eu at 3.15 Å"}, "shortest_distances_of_other_pairs_Å": {"Eu–Mg": 3.72}, "lowest_mixture_of_other_formulas": [{"formula": "EuCd2As2", "space_group": "P-3m1", "share_of_atoms": 0.5, "formation_energy_eV_per_atom": -0.781, "structure_is_from": "the Materials Project"}, {"formula": "EuMg2As2", "space_group": "P-3m1", "share_of_atoms": 0.5, "formation_energy_eV_per_atom": -1.151, "structure_is_from": "the Materials Project"}], "energy_above_that_mixture_meV_per_atom": -7}, "notes_on_the_results": {"notes": ["The states at the Fermi level are averaged over about 0.1 eV. Its bands overlap so little that this average may be what gives it most of them, so they and the Sommerfeld coefficient are only rough.", "Through its 6 As, Eu shares edges with 6 Eu, 3 Mg and 3 Cd, and corners with 6 Mg and 6 Cd. Through its 4 As, Mg shares edges with 3 Eu and 3 Cd, and corners with 6 Eu and 6 Mg (Mg–As–Mg 110°). Through its 4 As, Cd shares edges with 3 Eu and 3 Mg, and corners with 6 Eu and 6 Cd (Cd–As–Cd 110°).", "The formation energy is relative to distorted bcc Eu (antiferromagnetic in r²SCAN), hcp Mg, hcp Cd and black As (not its usual form).", "The relaxed crystal is itself among the listed phases, one from OQMD.", "The magnetic order is undecided, since the lowest states are too close to rank with confidence.", "Any gap is under 0.05 eV, as the valence and conduction bands touch or nearly do. r²SCAN puts europium's filled 4f states too high, which often closes a gap, and then makes its magnetic order unreliable. In that functional the crystal's electrons nearly fill whole bands, so the real one may well be a semiconductor."]}, "run_times": {"relaxation_and_ground_state": ["The learned potential PET-OMat, first guess at the structure, which DFT may not use (5 atoms): 14 s on 4 vCPUs (AMD EPYC).", "r²SCAN single point, 7 runs (spin-polarised): from 11 s (5 atoms, 100 k-points) to 49 s (5 atoms, 900 k-points) on 4 vCPUs (Intel Xeon), summing to 3.1 min.", "r²SCAN single point, 4 runs (spin-polarised): from 13 s (10 atoms, 256 k-points, light settings) to 37 s (20 atoms, 128 k-points, light settings) on 16 vCPUs, summing to 82 s.", "r²SCAN relaxation (5 atoms, 375 k-points, spin-polarised, 5 steps): 12 s on 16 vCPUs (Intel Xeon).", "r²SCAN single point with band energies, 2 runs (5 atoms, 900 k-points, spin-polarised): 40 s (bands at 738 k-points) and 44 s (bands at 237 k-points) on 16 vCPUs (Intel Xeon).", "r²SCAN single point with band energies (5 atoms, 900 k-points, bands at 4 k-points, spin-polarised): 30 s on 4 vCPUs (Intel Xeon).", "Together these used 63 vCPU-minutes."]}}